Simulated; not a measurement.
{"formula": "Ba2SrCu2HgO6", "space_group": "P4/mmm", "property": "magnetic ground state among collinear orders", "method": {"name": "r²SCAN", "program": "dft", "known_error": "On insulators without a U in our tests, it told rightly whether a magnet has a net moment or is an antiferromagnet in 124 of 135, missed measured ordered moments by 0.4 μB on average, and gave an order to 9 of 22 that really have none. Its competing phases and elements may have used any of our builds. Put on one zero, their energies agreed within 0.13 meV per atom in nine of ten, but about one magnetic run in fifty ended in another state."}, "notes": ["The moments are spins alone, and a site's is that within a sphere whose radius is about 0.4 of its atom's shortest bond.", "The values with spin–orbit coupling rest on a further run, with no atom moved and the spins started along c. All the others leave it out.", "r²SCAN binds monovalent Cu in oxides too weakly against divalent Cu and the metal, by about 0.1 eV for each Cu atom in our test against measurement. So it makes Cu₂O unstable against CuO and Cu, though the real one is stable."], "caution": "Some of these results are doubtful; see the notes after them.", "structure": {"cell": {"a": 3.898, "c": 13.047}, "sites": [["Ba", "2g", 0, 0, 0.2764], ["Sr", "1a", 0, 0, 0], ["Cu", "2h", 0.5, 0.5, 0.13], ["Hg", "1d", 0.5, 0.5, 0.5], ["O", "2h", 0.5, 0.5, 0.3486], ["O", "4i", 0, 0.5, 0.1318]], "relaxed_in": "r²SCAN", "starting_structure": "a calculated one from the Alexandria database"}, "values": {"magnetic_order": "antiferromagnetic", "kind_of_order_is_decided_in_this_method": true, "net_moment_μB_per_formula_unit": 0.0, "site_moments_μB": {"Cu": [0.47, -0.47]}, "with_spin_orbit": {"sizes_of_spin_moments_μB": {"Cu": 0.47}}, "without_it_on_the_same_k_points": {"sizes_of_spin_moments_μB": {"Cu": 0.47}}, "list_of_orders": [{"order": "the ground state's order (spins opposed in all of the Cu–Cu pairs at 3.39 Å, all at 3.89 Å and all at 9.69 Å)", "energy_meV_per_magnetic_atom": -48}, {"order": "spins opposed in all of the Cu–Cu pairs at 3.39 Å, all at 3.89 Å and none at 9.69 Å", "energy_meV_per_magnetic_atom": -48}, {"order": "spins opposed in none of the Cu–Cu pairs at 3.39 Å, all at 3.89 Å and all at 9.69 Å", "energy_meV_per_magnetic_atom": -46}, {"order": "spins opposed in none of the Cu–Cu pairs at 3.39 Å, all at 3.89 Å and none at 9.69 Å", "energy_meV_per_magnetic_atom": -46}, {"order": "parallel spins (0.1 μB on Cu)", "energy_meV_per_magnetic_atom": 0}]}, "ground_state": {"method": "r²SCAN", "program": "dft", "energy_above_hull_meV_per_atom": 1}, "notes_on_the_results": {"notes": ["By their coarse meshes of k-points, the list's energies can be several meV off.", "Spins are opposed in all of the Cu–Cu pairs at 3.39 Å and in all at 3.90 Å. The spins form (112) layers 1.3 Å apart, two up and two down. The pairs that O bridges at over 140° are Cu–O–Cu at 3.90 Å (179°), all opposed.", "This is the lowest state found from 15 collinear starts. The list's distances and energies, per Cu, are from rougher runs with fewer k-points, on the structure relaxed from parallel spins. With the two compared states relaxed and with the full k-points, this state lies 40 meV per Cu below the state without moments. The list leaves out further states, from −1.1 up. In the list, the state at 0 is a metal.", "Without a U, the gap in r²SCAN of a compound with moments on an open d shell can be several times too narrow."]}}